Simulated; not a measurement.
{"step": "ScCl3* + AlCl2* → AlCl3* + ScCl2*", "face": "Al₃Sc(111)", "about": "Part of a network of reactions for the thermal atomic layer deposition of Al3Sc on itself. The slab was cut from the crystal at rev-vdW-DF2's lattice (a = 4.094 Å), and is 7.3 Å thick, with its lowest 50% of atoms held and Al and Sc outermost. In rev-vdW-DF2 it had the lowest surface energy of 9 endings of 5 low-index faces that aren't polar, each in its smallest cell, at chemical potentials midway between those of the film's equilibria with its two neighbouring solids. In rev-vdW-DF2's tests of this slab with Cl, CO and an adatom, a finer k-mesh than the energies' moved an energy of adsorption by up to 0.03 eV (2.3%), a wider cell (where the site was the same) by 0.04 eV (2.8%), and more held layers by 0.11 eV (7.6%), where the percentages are of those energies' mean size.", "method": "Plane-wave PAW DFT in our DFT code. rev-vdW-DF2 made the structures and vibrations, from starts that learned potentials proposed, and r²SCAN+rVV10, optB88-vdW and RPBE are single points on those structures. optB88-vdW is close kin to rev-vdW-DF2, so their agreement shows little, and RPBE has no dispersion, so it binds large fragments too weakly. A star marks what is adsorbed. Each fragment is alone in its cell on a clean face, where a film that grows is crowded and rough. Energies are electronic, with no zero-point energy unless they say so. The slab is Al48Sc16, with its lowest 32 atoms held, in a cell of 1.16 nm² by 25 Å, with a dipole correction. Its k-mesh is 2×2 shifted for structures and 3×3 shifted for energies, which are extrapolated from a Gaussian smearing of 0.2 eV. Each energy had a search for lower electronic states. rev-vdW-DF2's also tested for a magnet, and the other methods have spin only where it found one. Wavenumbers are with the slab held still, so by the reduced mass the stretch of a bond to one of its atoms is too low, by up to about half where that atom is much the lighter. Reactants and products are each at their lowest found, and apart, from runs that aren't among those timed here. For a metal complex that any cycle doses, a whole silane, H2, O2, O3 and N2O, that is only among the forms in which it lands from the gas. Atoms count as bonded within 1.22 times the sum of their covalent radii plus 0.1 Å, and hollows of different stacking aren't told apart.", "search": "The learned potential PET-MAD began 18 scans and 40 guesses with the bonds half made, and refined the lowest, which it also tried at 24 other places. Another learned potential climbed from 32 copies of the lowest tops. DFT tried 1 of the lowest paths, and a lower one may exist. Moves between sites and conformers are taken to be faster than the step. One calculator jumped between all these structures, which is the likely cause of any warning on its trajectory's energy.", "known_errors": ["Against 15 barriers of small molecules on Ru, Rh, Ir and NiAl, derived from measurements (three are those of functionals that match molecular beams, one of them RPBE), the mean absolute error was 0.41 eV (46% of the mean size) in rev-vdW-DF2, 0.50 (55%) in r²SCAN+rVV10, 0.35 (39%) in optB88-vdW and 0.16 (18%) in RPBE. On average rev-vdW-DF2 put the 7 from the gas 0.56 eV (77%) too low, the 5 splittings on the surface 0.29 eV (31%) too low and the 3 recombinations 0.28 eV (22%) too high. In rev-vdW-DF2, 29 differences between them of over 0.2 eV (0.87 on average) were 58% off, and 86% had the right sign. So rev-vdW-DF2 missed our pass mark (0.2 eV and 25%, with differences under 50% off and 85% right in sign). RPBE met it. Trends between faces are barely tested. No measured case had a halogen, a precursor or a large ligand, or was on Mo or a silicide.", "In all 26 whole reactions that were checked against tabulated enthalpies (of metal halides, carbonyls and RuO₄), all four methods put the way from the gaseous precursor to the film too far uphill, by a mean 1.6 to 1.9 eV a molecule (47% to 57% of the mean size). Their spread doesn't show this error, and how it's shared among the steps is unknown.", "A random 162 steps were searched again on PET-MAD alone, about three times as hard and from another seed. In rev-vdW-DF2 its top was over 0.1 eV lower (about 14% of a typical barrier) in 24, and that much higher in 11. Only 10 of the lower ones were converged saddles that lead to the products, and those were at most 0.5 eV lower.", "As a test of the program alone, VASP made r²SCAN+rVV10 single points on the same structures for 1099 steps of smaller fragments without spin. Its barriers differed from our DFT code's by a mean 0.004 eV (0.6% of their mean size), and by at most 0.03."], "outcome": "The top is a saddle that was converged on DFT's forces, with a negative curvature along its mode. DFT relaxations from its two sides gave the structures before and after it. Those could stop at 0.05 eV/Å, so either may be a shelf and no true minimum.", "top_above_the_reactants_eV": {"rev-vdW-DF2": 0.56, "r²SCAN+rVV10": 0.59, "optB88-vdW": 0.6, "RPBE": 0.81, "range": "0.25 eV, 39% of their mean size (0.04 eV without RPBE)"}, "reaction_energy_eV": {"rev-vdW-DF2": 0.88, "r²SCAN+rVV10": 0.92, "optB88-vdW": 0.9, "RPBE": 0.91, "range": "0.04 eV, 4% of their mean size (0.04 eV without RPBE)", "signs": "agree"}, "rates": {"about": "By transition-state theory, at kT/h over the highest in free energy of the top and the two sides, with no tunnelling, diffusion or count of equivalent paths. Where two fragments meet, a constant is per site, and is to be multiplied by both coverages. The adsorbate's atoms vibrate harmonically on a rigid slab, with imaginary modes and those under 50 cm⁻¹ raised to that, which understates the entropy of what is loosely bound.", "°C": [200, 300, 400], "forward": {"rev-vdW-DF2_zero_point_change_to_the_top_eV": -0.01, "rev-vdW-DF2_prefactor_over_the_top_at_300_°C_per_s": "1.6e+12", "log10_rate_constant_per_s": {"rev-vdW-DF2": [3.8, 5.5, 6.7], "r²SCAN+rVV10": [3.4, 5.2, 6.4], "optB88-vdW": [3.6, 5.3, 6.6], "RPBE": [3.5, 5.2, 6.3], "range": [0.4, 0.3, 0.4], "range_without_RPBE": [0.4, 0.3, 0.3]}}, "backward": {"rev-vdW-DF2_zero_point_change_to_the_top_eV": -0.01, "rev-vdW-DF2_prefactor_over_the_top_at_300_°C_per_s": "1.2e+12", "log10_rate_constant_per_s": {"rev-vdW-DF2": [13.0, 13.1, 13.1], "r²SCAN+rVV10": [13.0, 13.1, 13.1], "optB88-vdW": [13.0, 13.1, 13.1], "RPBE": [13.0, 13.1, 12.9], "range": [0.0, 0.0, 0.2], "range_without_RPBE": [0.0, 0.0, 0.0]}}}, "in_rev-vdW-DF2": {"apart": {"ScCl3*": "Sc to 3 Al; Cl to 1 Sc (×3)", "AlCl2*": "Al to 2 Al and 1 Sc; Cl to 1 Sc", "AlCl3*": "Al to 2 Al and 1 Sc; Cl to 1 Al and 1 Sc; Cl to 1 Sc", "ScCl2*": "Sc to 3 Al and 2 Sc; Cl to 1 Sc (×2)"}, "along_the_path": {"before": {"eV_against_the_top_on_the_structures_mesh": -0.58, "parting_Sc1–Cl2_Å": 2.56, "forming_Cl2–Al5_Å": 4.2, "bonded": "Sc to 3 Al; Cl to 1 Sc (×4); Al to 3 Al and 1 Sc"}, "top": {"eV_against_the_top_on_the_structures_mesh": 0.0, "parting_Sc1–Cl2_Å": 2.95, "forming_Cl2–Al5_Å": 2.48, "bonded": "Sc to 3 Al; Cl to 1 Sc (×4); Al to 2 Al and 1 Sc"}, "after": {"eV_against_the_top_on_the_structures_mesh": -0.43, "parting_Sc1–Cl2_Å": 4.59, "forming_Cl2–Al5_Å": 2.24, "bonded": "Sc to 3 Al and 2 Sc; Cl to 1 Sc (×3); Al to 2 Al and 1 Sc"}}, "at_the_top": {"bonds_to_the_slab_Å": {"Sc1–Al(s)": [2.87, 2.9, 2.96], "Cl2–Sc(s)": [2.62], "Cl3–Sc(s)": [2.6], "Cl4–Sc(s)": [2.66], "Al5–Al(s)": [2.66, 2.71], "Al5–Sc(s)": [3.18], "Cl6–Sc(s)": [2.89]}, "own_bonds_Å": {"Sc1–Cl2": 2.95, "Sc1–Cl3": 2.56, "Sc1–Cl4": 2.47, "Sc1–Al5": 3.16, "Cl2–Al5": 2.48, "Al5–Cl6": 2.29, "Sc1–Cl7": 2.64, "Al5–Cl7": 2.25}, "bader_charge_e": -1.01, "bader_charges_e": {"Sc1": 1.57, "Cl2": -0.81, "Cl3": -0.72, "Cl4": -0.72, "Al5": 1.27, "Cl6": -0.81, "Cl7": -0.78}, "work_function_eV": {"clean": 4.43, "with_it": 4.77}, "d_band_centre_of_the_bonded_atoms_when_clean_eV": 1.95, "largest_move_of_a_slab_atom_Å": 0.33, "wavenumbers_cm-1": "54i 43 55 56 59 77 81 109 115 126 141 145 166 192 198 210 236 239 285 337 394", "structure_Å": "Sc1 0.00 0.00 2.12; Cl2 2.46 1.54 2.64; Cl3 -1.08 -2.32 2.24; Cl4 -1.98 1.38 2.63; Al5 3.06 -0.78 1.98; Cl6 4.81 -2.13 2.58; Cl7 1.68 -1.33 3.67; Al(s) 0.05 1.82 -0.21; Al(s) 1.48 -0.76 -0.22; Al(s) -1.41 -0.63 -0.33; Sc(s) 2.89 1.76 0.06; Sc(s) -0.06 -3.16 0.00; Sc(s) -2.79 1.79 0.12; Al(s) 4.45 -0.56 -0.28; Sc(s) 5.71 -3.13 0.03"}}, "notes": ["In rev-vdW-DF2, r²SCAN+rVV10, optB88-vdW, RPBE the top lies below the reactants or the products, so the barrier is only the rise to the higher of those."], "run_times": ["a search for a fragment's poses with the learned potential PET-MAD (68 atoms): 501 s on 16 vCPUs (AMD EPYC).", "a search for a step's saddles with the learned potential PET-MAD (71 atoms): 1,443 s on 16 vCPUs (AMD EPYC).", "rev-vdW-DF2 search for a saddle and its ends in our DFT code, with the learned potential PET-MAD choosing the steps (71 atoms): 377 s on 16 vCPUs (AMD EPYC).", "rev-vdW-DF2 relaxation of a slab in our DFT code (64 atoms): 17 s on 16 vCPUs (AMD EPYC).", "rev-vdW-DF2 single point on a slab in our DFT code, with a search for lower electronic states, 3 runs (64 to 71 atoms): 14 to 165 s each on 16 vCPUs (AMD EPYC).", "r²SCAN+rVV10 single point on a slab in our DFT code, with a search for lower electronic states, 2 runs (64 to 71 atoms): 59 to 112 s each on 16 vCPUs (AMD EPYC).", "optB88-vdW single point on a slab in our DFT code, with a search for lower electronic states, 2 runs (64 to 71 atoms): 23 to 53 s each on 16 vCPUs (AMD EPYC).", "RPBE single point on a slab in our DFT code, with a search for lower electronic states, 2 runs (64 to 71 atoms): 12 to 32 s each on 16 vCPUs (AMD EPYC).", "searches for saddles and their ends with a learned potential, and not DFT (71 atoms): 21 s on one shared H100.", "rev-vdW-DF2 force constants of an adsorbate by finite differences in our DFT code, 2 runs (71 atoms): 229 to 253 s each on 16 vCPUs (AMD EPYC)."]}